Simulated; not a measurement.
{"formula": "ZrW2", "space_group": "Fd-3m", "property": "orbital make-up of the electronic states", "method": {"name": "r²SCAN, with Löwdin's projections of the states", "program": "our DFT code", "known_error": "In our tests on 61 crystals, our DFT code and VASP agreed within 0.05 eV on a centre and 1 point on a share nine times in ten, but another choice of orbitals often changes a share by 10 to 60% of itself, and typically moves a centre by 0.1 eV, or by 0.3 for an early metal's d and 0.7 for a metal's p."}, "notes": ["Our DFT code projects the states on free atoms' orbitals, made orthogonal by Löwdin's method, and our own script averages over energy, so counts and shares are approximate.", "A shell's centre is the mean energy of the middle 80% of its filled states, over all its element's atoms, and its marks are the means around their 10% and 90% points. Its count includes its share of the bonds, so a formally empty shell has one too.", "Energies are from the Fermi level, and states are counted down to −17 eV. A shell may have gaps between its marks, so its centre is a mean and needn't be a level. Weight in a distant band can pull a mark far out, and the centre too.", "Densities of states are of both spins, and are converged to about 5%, except beside narrow peaks and in dips. Those at the Fermi level are averaged over about 0.1 eV, so beside a steep edge they take in its tail.", "The rest of the states lies in shells that aren't named, such as most elements' outer s, or in no orbital, as between the atoms. Most metals' empty p shells aren't projected on, so their neighbours' counts and shares take in part of that weight.", "These states are calculated without spin–orbit coupling, which would split W 5d."], "caution": "The crystal's structure or ground state is in some doubt; see the notes after the results.", "values": {"filled_shells": {"Zr 4d": {"electrons_per_atom": 3.0, "centre_eV": -1.7, "lower_mark_eV": -4.1, "upper_mark_eV": -0.5}, "W 5d": {"electrons_per_atom": 5.0, "centre_eV": -2.3, "lower_mark_eV": -4.2, "upper_mark_eV": -0.8}}, "states_at_the_fermi_level_per_eV_per_atom": 0.39, "mean_states_per_eV_per_atom_in_ranges_from_the_fermi_level": {"−1.5 to 0 eV": 1.18, "−0.3 to 0 eV": 0.47, "0 to 0.3 eV": 0.36, "0 to 1.5 eV": 0.73}, "shares_at_the_fermi_level_percent": {"W 5d": 58, "Zr 4d": 28, "the rest": 14}, "states_at_the_fermi_level_per_eV_per_atom_of_its_element": {"Zr 4d": 0.32, "W 5d": 0.34}}, "structure": {"origin_choice": 2, "cell": {"a": 7.632}, "sites": [["Zr", "8a", 0.125, 0.125, 0.125], ["W", "16d", 0.5, 0.5, 0.5]], "relaxed_in": "r²SCAN", "starting_structure": "a measured one from the Crystallography Open Database"}, "ground_state": {"method": "r²SCAN", "program": "our DFT code", "energy_above_hull_meV_per_atom": 0, "magnetic_order": "none"}, "notes_on_the_results": {"notes": ["Within 1.5 eV of the Fermi level the density of states, per eV and atom and averaged over about 0.1 eV, is highest (1.84) at −1.25 eV. It stays above half of that from −2.63 to −0.53 eV. Within 1.5 eV of the Fermi level it is lowest (0.36) at +0.15 eV.", "The remaining notes are on the crystal's structure and ground state.", "Learned potentials relaxed some other structures of this formula and put them higher, and DFT didn't calculate them, so one may still be lower."]}, "run_times": {"this_property": ["Our DFT code, r²SCAN single point with density of states (6 atoms, 8×8×8 k-mesh, 15×15×15 k-mesh for the density of states): 9 s on 4 vCPUs (AMD EPYC)."]}}